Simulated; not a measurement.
{"formula": "VFe14Si", "space_group": "Cmmm", "property": "electric field gradients and quadrupole couplings", "method": {"name": "r²SCAN", "program": "dft", "known_error": "In our tests on 74 crystals, none a known magnet or with a U, 83 quadrupole couplings lay typically 10% from the measured ones, but small ones can be far off, and in four salts with nearly degenerate d orbitals Fe's Mössbauer splittings were mostly 1.6 to 3 times too large."}, "notes": ["The gradients are for atoms at rest. Vzz is the tensor's principal value of largest size. A coupling is the size of eQVzz/h, for the isotope's tabulated quadrupole moment Q (Stone, IAEA, INDC(NDS)-0833, 2021). A site's number counts its element's sites in the structure's order.", "The gradients are those of the magnetic state, whose order, uneven filling of the orbitals or slight distortion can give a site a gradient or an asymmetry that the structure's symmetry forbids. Where it makes a site's atoms differ, the largest is given. An NQR line leaves out the hyperfine field of that order, which would split it.", "The remaining notes are on the crystal's structure and ground state.", "r²SCAN puts the magnetic metals Cr, Fe and Co too low in energy beside many of their compounds, so one that has been made can seem unstable, most of all where that element is among its competing phases.", "r²SCAN can give a metal moments that are too large, or that the real one lacks, and can choose the wrong order."], "caution": "Some of these results are doubtful; see the notes after them.", "structure": {"cell": {"a": 5.765, "b": 8.061, "c": 8.065}, "sites": [["V", "2a", 0, 0, 0], ["Fe", "2c", 0.5, 0, 0.5], ["Fe", "2d", 0, 0, 0.5], ["Fe", "4e", 0.25, 0.25, 0], ["Fe", "4f", 0.25, 0.25, 0.5], ["Fe", "8n", 0, 0.2534, 0.248], ["Fe", "8o", 0.2489, 0, 0.2518], ["Si", "2b", 0.5, 0, 0]], "relaxed_in": "r²SCAN", "starting_structure": "a calculated one from the Alexandria database"}, "values": {"sites": {"V": {"Vzz_1e21_V_per_m2": 3.46, "asymmetry": 0.52, "Vzz_axis": "along a", "isotope": "51V", "quadrupole_coupling_size_MHz": 4.34, "highest_NQR_line_MHz": 0.905}, "Fe1": {"Vzz_1e21_V_per_m2": -0.53, "asymmetry": 0.28}, "Fe2": {"Vzz_1e21_V_per_m2": -0.22, "asymmetry": 0.72}, "Fe3": {"Vzz_1e21_V_per_m2": -5.61, "asymmetry": 0.91}, "Fe4": {"Vzz_1e21_V_per_m2": 0.79, "asymmetry": 0.68}, "Fe5": {"Vzz_1e21_V_per_m2": 2.38, "asymmetry": 0.46}, "Fe6": {"Vzz_1e21_V_per_m2": 2.16, "asymmetry": 0.94}, "Si": {"Vzz_1e21_V_per_m2": -0.41, "asymmetry": 0.99}}}, "ground_state": {"method": "r²SCAN", "program": "dft", "energy_above_hull_meV_per_atom": 13, "magnetic_order": "ferrimagnetic"}, "notes_on_the_results": {"notes": ["By Löwdin's projections, V's d orbitals hold 3.93 electrons, and dxy + dx²−y² − (dxz + dyz)/2 − dz² is +0.09, with z along the axis of Vzz. These counts move charge from anions to cations, so they compare only between sites with like neighbours, and to about 0.03 electron. A positive imbalance makes Vzz more positive, but uneven p orbitals, which aren't counted, often outweigh it.", "At Fe1, Fe2, Fe3, Fe4, Fe5, Fe6 and Si, a coarser mesh of k-points may change the gradient by up to a quarter, or by 0.04 × 10²¹ V/m² where it is small.", "Where the asymmetry is near 1, Vzz's sign and axis say little."]}, "run_times": {"this_property": ["r²SCAN single point with electric field gradients, 2 runs (16 atoms, spin-polarised): 65 s (500 k-points) and 1.8 min (968 k-points) on 16 vCPUs (AMD EPYC).", "r²SCAN single point (16 atoms, 1,152 k-points, spin-polarised): 2.0 min on 16 vCPUs (AMD EPYC).", "Together these used 79 vCPU-minutes."]}}